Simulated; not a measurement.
{"formula": "SrCa3Te4", "space_group": "Cmmm", "property": "point defect", "of": {"defect": "F on Te's site", "site": ["Te", "4h", 0.2586, 0, 0.5]}, "method": {"name": "r²SCAN+rVV10 supercell at one k-point, searched from several starting structures in PBEsol, corrected for its size, and set against HSE06's band edges", "program": "VASP 6.6.1, with our DFT code for the band edges and the permittivity, and pydefect 0.10.1 for the correction"}, "notes": ["Only the nearest neighbours are listed, so longer bonds may be left out.", "The remaining notes are on the crystal's structure and ground state.", "The gap in r²SCAN+rVV10 is typically 20 to 30% too narrow, by our tests.", "With spin–orbit coupling a gap in r²SCAN+rVV10 is usually too narrow, so it needn't be nearer the real one than the gap without."], "caution": "Some of these results are doubtful; see the notes after them.", "structure": {"cell": {"a": 9.095, "b": 12.858, "c": 4.545}, "sites": [["Sr", "2a", 0, 0, 0], ["Ca", "2b", 0.5, 0, 0], ["Ca", "4f", 0.25, 0.25, 0.5], ["Te", "4h", 0.2586, 0, 0.5], ["Te", "4i", 0, 0.2543, 0]], "relaxed_in": "r²SCAN+rVV10", "starting_structure": "a calculated one from the Alexandria database"}, "values": {"host_band_gap_eV": 2.31, "stable_charges": [1, 0], "transition_levels": [{"charges": "+1/0", "above_valence_band_eV": 2.27, "below_conduction_band_eV": 0.04, "kind": "shallow donor"}], "formation_energy_with_fermi_level_at_valence_band_top_eV": {"+1": -0.8, "0": 1.47}, "formation_energy_with_fermi_level_in_mid_gap_eV": 0.35, "growth_for_these_energies": {"favours_the_defect": "most", "chemical_potentials_from_elements_at_0_K_eV": {"F": -6.43, "Te": -3.85}, "in_equilibrium_with": ["the phases into which the crystal would decompose, in its place", "elemental Ca", "solid CaTe from the Materials Project", "solid CaF₂ from the Materials Project"]}}, "ground_state": {"method": "r²SCAN+rVV10", "program": "our DFT code", "energy_above_hull_meV_per_atom": 9, "magnetic_order": "none"}, "notes_on_the_results": {"notes": ["Charges from +1 to −1 were calculated, in a supercell of 48 atoms whose images lie 12.0 Å apart. There, at one mean-value k-point, away from Γ, VASP relaxed twelve defect structures with PBEsol, and then, with r²SCAN+rVV10, the best at each charge that the defect held. A relaxation stops, often at its first step in the second functional, once it is predicted to gain under 4 meV more in the first or 8 meV in the second, and that gain is counted. One that runs out of steps may have up to 50 meV left. The size correction (after Kumagai and Oba) uses a static permittivity of 11.2. Of two sites it is on the one that is lowest at a charge of +1, by 0.08 eV in PBEsol. Its other charges were started only there, and on another site its levels may differ.", "Aligned by the mean electrostatic potential, HSE06's valence-band top lies 0.24 eV below r²SCAN+rVV10's, and its conduction-band bottom 0.16 eV above r²SCAN+rVV10's, whose gap is 1.91 eV with the supercell's settings. These values leave out spin–orbit coupling, which narrows the ground state's gap by 0.27 eV. Unless it is said below, a deep level stays put while those edges move, so its depth changes by that edge's shift.", "The level (+1/0) is shallow: no deeper state of its electron was found by a search that began in PBEsol, and a hydrogen-like model with a calculated band mass of 0.39 free-electron masses binds it by roughly 0.042 eV.", "At a charge of +1, it has 1 Ca at 2.31 Å and 2 Sr at 2.53 Å, where Te had 4 Ca at 3.16 to 3.22 Å and 2 Sr at 3.27 Å (of which 3 Ca are now 4.20 to 4.42 Å away), and lies 1.2 Å off the site.", "These energies put the crystal 9 meV per atom above its competing phases of other formulas, which is within the functional's error, so it is taken as level with them, which narrows the chemical potentials' range or fixes them.", "At a charge of −1 the extra electrons spread widely from each of the search's usual starting structures that settled in PBEsol, whose conduction band lies too low. So four distorted starting structures were relaxed again at a k-point where that band lies 0.60 eV higher. None gave a settled structure with those electrons localised in the gap. A DX centre isn't ruled out.", "F₂ is taken as no richer than at 1000 K and 1 bar, and all else is at 0 K. With the Fermi level less than 0.80 eV above the valence-band top its energy is below zero, so it would form until it had pushed the Fermi level back."], "on_the_method": {"known_error": "Twenty donors' levels were 0.15 eV from measured ones on average, but the seven deeper than 0.1 eV were 0.4 off and the worst 1.4; formation energies were 0.5 eV off for Schottky and Frenkel pairs, nearly all in halides, and a like calculation of neutral oxygen vacancies was 0.8 eV off."}}, "run_times": {"this_property": ["Our DFT code, r²SCAN single point, 2 runs (8 atoms): 9 s (32 k-points) and 18 s (128 k-points) on 4 vCPUs (AMD EPYC).", "Our DFT code, r²SCAN single point with band energies, 2 runs (8 atoms, 32 k-points): 10 s (bands at 15 k-points) and 16 s (bands at 63 k-points) on 4 vCPUs (AMD EPYC).", "Our DFT code, HSE06 single point with band energies (8 atoms, 45 k-points, bands at 1 k-point): 47 s on 16 vCPUs (Intel Xeon).", "Our DFT code, r²SCAN single point with band energies (8 atoms, 105 k-points, bands at 4 k-points): 10 s on 4 vCPUs (Intel Xeon).", "Our DFT code, r²SCAN DFPT Γ-point phonons, permittivity and Born charges with their ground state (8 atoms, 54 k-points, further k-points of its own for the field's response): 1.9 min on 16 vCPUs (Intel Xeon).", "pydefect, finite-size charge corrections, 10 runs: 2 to 4 s each on 4 vCPUs, summing to 23 s.", "Its runs, timed or not, include those on the perfect crystal, and any on an element, but not those behind its hull of competing phases."]}}